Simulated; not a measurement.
{"formula": "RbBa2ReN4", "space_group": "P2_1", "property": "relaxed structure and formation energy", "method": {"name": "r²SCAN", "program": "dft", "known_error": "On compounds other than oxides and halides in our tests, it missed measured formation enthalpies by 0.06 eV per atom and volumes by 1.6% on average. Its competing phases and elements may have used any of our builds. Put on one zero, their energies agreed within 0.13 meV per atom in nine of ten, but about one magnetic run in fifty ended in another state."}, "notes": ["The values with spin–orbit coupling rest on a further run, with no atom moved. All the others leave it out.", "The hull is built from a list of measured and predicted phases of these elements, in the same method. Most of those were relaxed by a learned potential and then loosely by DFT, which in a few left the potential's cell as it was.", "In our tests the cohesive energies of 22 transition metals missed by 0.4 eV per atom on average, and a compound carries its elements' errors in proportion.", "A label such as Ba1 counts that element's sites, in the structure's order.", "The formation energy is relative to bcc Rb, bcc Ba, hcp Re and N₂ molecules.", "The gap in r²SCAN is typically 20 to 30% too narrow, by our tests."], "structure": {"cell": {"a": 6.377, "b": 6.28, "c": 8.32, "beta": 97.07}, "sites": [["Rb", "2a", 0.2084, 0, 0.1956], ["Ba", "2a", 0.2651, 0.4539, 0.4961], ["Ba", "2a", 0.2972, 0.5302, 0.9986], ["Re", "2a", 0.2498, 0.987, 0.7264], ["N", "2a", 0.0287, 0.9207, 0.8362], ["N", "2a", 0.1546, 0.0246, 0.5153], ["N", "2a", 0.3868, 0.2333, 0.7961], ["N", "2a", 0.4453, 0.7752, 0.7549]], "relaxed_in": "r²SCAN", "before_relaxation": {"source": "a guess, made by putting other elements into another crystal's structure, and relaxing or resizing it with learned potentials", "space_group": "P1", "cell": {"a": 6.22, "b": 6.346, "c": 8.34, "alpha": 96.71, "beta": 90.18, "gamma": 90.92}, "sites": [["Rb", "1a", 0, 0, 0], ["Rb", "1a", 0.4835, 0.4065, 0.397], ["Ba", "1a", 0.0281, 0.4715, 0.695], ["Ba", "1a", 0.4688, 0.9019, 0.2017], ["Ba", "1a", 0.5334, 0.9312, 0.704], ["Ba", "1a", 0.9591, 0.5004, 0.1971], ["Re", "1a", 0.0042, 0.9523, 0.4733], ["Re", "1a", 0.504, 0.4517, 0.925], ["N", "1a", 0.0654, 0.1726, 0.3591], ["N", "1a", 0.22, 0.7613, 0.4473], ["N", "1a", 0.2572, 0.5884, 0.9937], ["N", "1a", 0.4657, 0.3575, 0.7149], ["N", "1a", 0.5729, 0.232, 0.0368], ["N", "1a", 0.7185, 0.6506, 0.9531], ["N", "1a", 0.7575, 0.8054, 0.4065], ["N", "1a", 0.9654, 0.0486, 0.6827]]}}, "values": {"formation_energy_eV_per_atom": -0.881, "energy_above_hull_meV_per_atom": 0, "cohesive_energy_eV_per_atom": 4.82, "band_gap_eV": 3.04, "gap_is_direct": false, "least_direct_gap_eV": 3.08, "density_g_per_cm3": 6.05, "volume_Å3_per_atom": 20.67, "magnetic_order": "none", "formation_energy_with_spin_orbit_eV_per_atom": -0.872, "band_gap_with_spin_orbit_eV": 3.02, "least_direct_gap_with_spin_orbit_eV": 3.06, "dimensions_of_bonding": 3, "is_polar": true, "nearest_neighbours_Å": {"Re–N": 1.8, "Ba–N": 2.62, "Rb–N": 2.73}, "neighbours": {"Rb": "5 N at 2.73 to 3.11 Å", "Ba1": "8 N (6 at 2.70 to 3.16 and 2 at 3.66 to 3.74 Å) and 2 Re at 3.51 and 3.57 Å [1 more N at 3.91 Å]", "Ba2": "6 N at 2.62 to 3.19 Å", "Re": "4 N (1 at 1.80, 2 at 1.82 and 1 at 1.83 Å) [ReN₄ tetrahedron, angles 106 to 114°]", "N1": "1 Re at 1.82 Å, 3 Ba (1 at 2.72, 1 at 3.15 and 1 at 3.19 Å) and 2 Rb at 3.04 and 3.11 Å", "N2": "1 Re at 1.80 Å, 4 Ba (2 at 2.70 to 2.80 and 2 at 3.66 to 3.74 Å) and 1 Rb at 2.73 Å", "N3": "1 Re at 1.83 Å, 3 Ba (1 at 2.62, 1 at 2.79 and 1 at 2.88 Å) and 1 Rb at 3.07 Å", "N4": "1 Re at 1.82 Å, 1 Rb at 2.79 Å and 4 Ba at 2.80 to 3.16 Å"}, "shortest_distances_of_other_pairs_Å": {"Rb–Ba": 3.43, "Ba–Re": 3.47, "Rb–Re": 3.95}, "lowest_mixture_of_other_formulas": [{"formula": "Ba3ReN4", "space_group": "Pbca", "share_of_atoms": 0.667, "formation_energy_eV_per_atom": -0.973, "structure_is_by_analogy": true}, {"formula": "Rb3ReN3", "space_group": "P2_1/c", "share_of_atoms": 0.146, "formation_energy_eV_per_atom": -0.425, "structure_is_from": "Alexandria"}, {"formula": "Rb2ReN3", "space_group": "Cmce", "share_of_atoms": 0.125, "formation_energy_eV_per_atom": -0.472, "structure_is_by_analogy": true}, {"formula": "RbN2", "space_group": "Cmcm", "share_of_atoms": 0.062, "formation_energy_eV_per_atom": -0.19, "structure_is_from": "Alexandria"}], "energy_above_that_mixture_meV_per_atom": -99}, "notes_on_the_results": {"notes": ["DFT reaches this structure both by itself and after a learned potential has taken the relaxation's first steps. No distortion of lower symmetry was looked for, except any that an order of spins or orbitals brings, so the crystal may be unstable against one.", "The crystal's relaxation began in space group P1 with 16 atoms in the primitive cell, and ended within 0.03 Å of the higher symmetry of space group P2_1.", "Through its 8 N, Ba1 shares faces with 2 Ba, edges with 4 Ba and 4 Re, and corners with 8 Ba. Through its 6 N, Ba2 shares edges with 4 Ba and 2 Re, and corners with 6 Ba (Ba–N–Ba 113 to 168°) and 2 Re. Through its 4 N, Re shares edges with 6 Ba, and corners with 2 Ba. That count leaves out Rb.", "No other structure of this formula was found to lie lower.", "No moments survive from a start with parallel spins.", "The band gap is indirect, from a point near k = (0.17, 0, −0.14) to a point near k = (0.5, 0.45, 0). The least direct gap lies at a point near k = (0.5, 0.41, 0). Here k is in the reciprocal axes of the conventional cell."]}, "run_times": {"relaxation_and_ground_state": ["The learned potential PET-MAD, first guess at the structure, which DFT may not use (16 atoms): 21 s on 4 vCPUs (AMD EPYC).", "r²SCAN single point, 2 runs (16 atoms, 32 k-points, spin-polarised): 10 to 19 s each on 16 vCPUs (Intel Xeon).", "r²SCAN single point (16 atoms, 24 k-points): 14 s on 4 vCPUs (AMD EPYC).", "r²SCAN relaxation, 3 runs (16 atoms): from 9 s (24 k-points, 4 steps) to 42 s (120 k-points, 2 steps) on 16 vCPUs (Intel Xeon), summing to 73 s.", "r²SCAN single point with band energies, 3 runs (16 atoms, 32 k-points): from 19 s (bands at 54 k-points) to 25 s (bands at 75 k-points) on 16 vCPUs (Intel Xeon), summing to 68 s.", "r²SCAN single point with band energies (16 atoms, 32 k-points, bands at 15 k-points): 18 s on 4 vCPUs (AMD EPYC).", "r²SCAN+SOC single point with band energies (16 atoms, 24 k-points, bands at 16 k-points): 40 s on 16 vCPUs (Intel Xeon).", "Together these used 60 vCPU-minutes."]}}